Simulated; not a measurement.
{"formula": "Sc2Se3", "space_group": "R-3", "property": "lattice thermal conductivity", "of": {"temperature_K": 300}, "method": {"name": "the phonons' Boltzmann equation with three-phonon, four-phonon and isotope scattering, and wave-like tunnelling between branches, on forces from r²SCAN", "program": "The DFT code, phono3py 4.13 and FourPhonon 1.3, with our own scripts for the force constants", "known_error": "In our test of r²SCAN near 300 K on 44 crystals that are bonded in three dimensions, it lay typically 13% above single crystals' measured values and 50% above polycrystals', and one in ten was off by a factor of 2."}, "notes": ["The conductivity is a mean over directions, for the perfect lattice as it is at 0 K, whether or not that survives to this temperature.", "The force constants were fitted to the forces in 142 randomly displaced supercells, with Born charges found by perturbation theory with r²SCAN.", "The strongest bonds set the cubic forces' share, which says little of a loosely held atom.", "The carriers' medians are weighted by the heat that each mode carries, and that of the free path needn't be the product of the other two. These medians follow whichever modes still carry the heat, so more scattering can raise them.", "Branches are counted from the lowest at each wavevector.", "The phonons' mesh has 1,089 wavevectors, and a listed mode's share of the heat is that of all its equivalent wavevectors together. The modes nearest Γ also stand for the longer waves that the mesh misses, so their shares, and those of the lowest frequencies, depend on the mesh.", "Tunnelling between branches is in the conductivity, and is left out of the shares of the heat and of the medians.", "An element's sites are numbered in the order in which the structure lists them.", "Wavevectors q are in the reciprocal axes of the conventional cell.", "The remaining notes are on the crystal's structure and ground state.", "The gap in r²SCAN is typically 20 to 30% too narrow, by our tests."], "caution": "The crystal's structure or ground state is in some doubt; see the notes after the results.", "values": {"conductivity_W_per_m_K": 4.3, "conductivity_by_axis_W_per_m_K": {"a": 4.8, "b": 4.8, "c": 3.4}, "isotopically_pure_conductivity_W_per_m_K": 4.4, "conductivity_in_100_nm_grains_W_per_m_K": 2.8, "conductivity_by_axis_within_one_100_nm_grain_W_per_m_K": {"a": 3.1, "b": 3.1, "c": 2.1}, "frequency_below_which_heat_is_carried_in_100_nm_grains_cm-1": {"50%": 61, "90%": 147}, "percent_of_heat_by_the_lowest_three_branches_in_100_nm_grains": 73, "lattice_thermal_diffusivity_mm2_per_s": 2.7, "isochoric_heat_capacity_MJ_per_m3_K": 1.59, "heat_carriers": {"median_free_path_nm": 45, "median_speed_km_per_s": 2.5, "median_lifetime_ps": 17, "percent_of_heat_capacity_that_carries_half_the_heat": 1.1}, "frequency_below_which_heat_is_carried_cm-1": {"50%": 49, "90%": 115}, "percent_of_heat_by_frequency_cm-1": {"0 to 20": 5, "20 to 40": 31, "40 to 60": 27, "60 to 80": 17, "80 to 100": 7, "100 to 120": 3, "120 to 140": 2, "140 to 160": 2, "160 to 180": 1, "over 180": 4}, "percent_of_heat_by_branch": {"1": 21, "2": 29, "3": 32, "4": 3, "5": 2, "6": 1, "7 to 30": 12}, "modes_that_carry_the_most_heat": [{"branch": 3, "at": "q = (1/11, 0, 0)", "equivalent_wavevectors": 6, "frequency_cm-1": 25, "speed_km_per_s": 4.7, "lifetime_ps": 83, "percent_of_heat": 6.8}, {"branch": 2, "at": "q = (1/11, 0, 0)", "equivalent_wavevectors": 6, "frequency_cm-1": 15, "speed_km_per_s": 2.9, "lifetime_ps": 100, "percent_of_heat": 3.1}, {"branch": 1, "at": "q = (1/11, 0, 1/3)", "equivalent_wavevectors": 6, "frequency_cm-1": 21, "speed_km_per_s": 2.6, "lifetime_ps": 110, "percent_of_heat": 2.8}, {"branch": 3, "at": "q = (0, 0, 1/3)", "equivalent_wavevectors": 2, "frequency_cm-1": 27, "speed_km_per_s": 4.5, "lifetime_ps": 80, "percent_of_heat": 2.6}, {"branch": 3, "at": "q = (1/11, 1/11, 0)", "equivalent_wavevectors": 6, "frequency_cm-1": 43, "speed_km_per_s": 4.5, "lifetime_ps": 37, "percent_of_heat": 2.2}, {"branch": 3, "at": "q = (1/11, 0, 1/3)", "equivalent_wavevectors": 6, "frequency_cm-1": 36, "speed_km_per_s": 4.3, "lifetime_ps": 26, "percent_of_heat": 1.8}, {"branch": 1, "at": "q = (0, 1/11, 1/3)", "equivalent_wavevectors": 6, "frequency_cm-1": 21, "speed_km_per_s": 2.6, "lifetime_ps": 68, "percent_of_heat": 1.7}, {"branch": 3, "at": "q = (2/11, 0, 0)", "equivalent_wavevectors": 6, "frequency_cm-1": 49, "speed_km_per_s": 4.3, "lifetime_ps": 32, "percent_of_heat": 1.6}], "heat_capacity_weighted_anharmonic_linewidth_percent_of_frequency": 1.5, "cubic_forces_at_classical_thermal_displacements_percent_of_harmonic": 18, "four_phonon_percent_of_heat_carrying_phonons_scattering": 4, "tunnelling_percent_of_conductivity": 4}, "structure": {"cell": {"a": 6.688, "c": 19.092}, "sites": [["Sc", "3a", 0, 0, 0], ["Sc", "3b", 0, 0, 0.5], ["Sc", "6c", 0, 0, 0.1778], ["Se", "18f", 0.0086, 0.3516, 0.7531]], "relaxed_in": "r²SCAN", "starting_structure": "a calculated one from the Open Quantum Materials Database"}, "ground_state": {"method": "r²SCAN", "program": "dft", "energy_above_hull_meV_per_atom": 18, "magnetic_order": "none"}, "notes_on_the_results": {"notes": ["The conductivity would be 4% higher without four-phonon scattering, and unchanged in the relaxation-time approximation.", "Our own correction for the longest sound waves, which phono3py's mesh samples poorly, gives 10% of the conductivity.", "The grains' walls are taken to scatter every phonon. The conductivity in grains includes 0.18 W/(m K) of tunnelling, which was calculated again with the walls' scattering added to the modes' widths. The values by axis within one grain include tunnelling.", "Tunnelling isn't calculated again for the mean values without four-phonon scattering and with one isotope of each element, but is held at 0.18 W/(m K).", "By the fitted force constants, the lowest optical mode at Γ is 98 cm⁻¹, with 71% of its kinetic energy on Se and 29% on Sc (21% on Sc2); and the lowest mode of the waves that double the cell, at q = (0, 0, 3/2), is 49 cm⁻¹, moving the atoms mostly perpendicular to c, with 75% of its kinetic energy on Se and 25% on Sc (18% on Sc3). A mode can be low because its atoms are heavy, so these shares needn't show which atom is held most loosely.", "A separate calculation of its harmonic spectrum, by frozen waves, found no imaginary mode at its own wavevectors.", "The remaining notes are on the crystal's structure and ground state.", "The crystal lies 18 meV per atom above another structure of this formula, one from the Materials Project in space group Fddd."]}, "run_times": {"this_property": ["Drawing of randomly displaced supercells: 2 s on 4 vCPUs (Intel Xeon).", "r²SCAN single point, 114 runs: from 10 s (40 atoms, 2×2×2 k-mesh) to 32 s (50 atoms, 9 k-points) on 16 vCPUs, summing to 30 min.", "r²SCAN single point, 32 runs (30 atoms): from 20 s (9 k-points) to 34 s (12 k-points) on 4 vCPUs (AMD EPYC), summing to 15 min.", "r²SCAN DFPT permittivity and Born charges with their ground state (10 atoms, 4×4×4 k-mesh, further k-points of its own for the field's response): 34 s on 16 vCPUs (AMD EPYC).", "phono3py and FourPhonon, phonon Boltzmann transport with three-phonon scattering and randomly sampled four-phonon processes, after a fit of force constants to given forces (10 atoms, 1,089 three-phonon q-points): 4.1 min on 16 vCPUs (AMD EPYC).", "Together these used 10 vCPU-hours."]}}